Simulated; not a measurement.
{"formula": "Ag3BrF3", "space_group": "C2/m", "property": "magnetic ground state among collinear orders", "method": {"name": "r²SCAN", "program": "dft", "known_error": "On oxides and halides that come out as metals without a U in our tests, it told rightly whether a magnet has a net moment or is an antiferromagnet in 25 of 44, and gave moments to 32 of 38 that have no magnetic order. Its competing phases and elements may have used any of our builds. Put on one zero, their energies agreed within 0.13 meV per atom in nine of ten, but about one magnetic run in fifty ended in another state."}, "notes": ["The moments are spins alone, and a site's is that within a sphere whose radius is about 0.4 of its atom's shortest bond.", "A label such as Ag1 counts that element's sites, in the structure's order.", "Without a U, r²SCAN can turn an insulating oxide or halide with moments into a metal.", "r²SCAN can give a metal moments that are too large, or that the real one lacks, and can choose the wrong order."], "caution": "Some of these results are doubtful; see the notes after them.", "structure": {"cell": {"a": 12.72, "b": 3.777, "c": 11.629, "beta": 114.07}, "sites": [["Ag", "4i", 0.0058, 0, 0.2696], ["Ag", "4i", 0.2332, 0, 0.1248], ["Ag", "4i", 0.3004, 0, 0.4016], ["Br", "4i", 0.3826, 0, 0.8088], ["F", "4i", 0.1587, 0, 0.4704], ["F", "4i", 0.1747, 0, 0.9016], ["F", "4i", 0.4304, 0, 0.3258]], "relaxed_in": "r²SCAN", "starting_structure": "a calculated one from the Alexandria database"}, "values": {"magnetic_order": "ferromagnetic", "kind_of_order_is_decided_in_this_method": false, "net_moment_μB_per_formula_unit": 0.62, "magnetisation_T": 0.056, "site_moments_μB": {"Ag1": 0.11, "Ag2": 0.07, "Ag3": 0.18, "Br": 0.08, "F1": 0.07, "F3": 0.06}, "spin_polarisation_at_fermi_level_percent": -42, "list_of_orders": [{"order": "parallel spins", "energy_meV_per_magnetic_atom": 0}, {"order": "spins opposed in all of the Ag1–Ag1 pairs at 6.27 Å", "energy_meV_per_magnetic_atom": 0.9}, {"order": "no moments", "energy_meV_per_magnetic_atom": 9.5}]}, "ground_state": {"method": "r²SCAN", "program": "dft", "energy_above_hull_meV_per_atom": 22}, "notes_on_the_results": {"notes": ["By their coarse meshes of k-points, the list's energies can be several meV off.", "The polarisation is averaged over about 0.1 eV, and is negative since it favours the minority spin.", "The magnetic order is undecided, since the lowest states are too close to rank with confidence. One of them has opposed spins and no net moment, and the values are for another.", "No state is clearly lower than this one, of those found from 11 collinear starts. The list's distances and energies, per magnetic atom, are from rougher runs with fewer k-points, on the structure relaxed from parallel spins. With the two compared states relaxed and with the full k-points, the best other state lies within 0.1 meV per magnetic atom of it. One rougher run, whose opposed spins are slight within the atomic spheres, ended 3.1 meV per magnetic atom above parallel spins, and isn't counted among the other states. The atoms that count as magnetic here are 2/3 of the Ag.", "It isn't a half-metal: the majority spin has a gap of 1.49 eV, but the Fermi level lies 0.24 eV below it."]}}